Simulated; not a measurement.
{"formula": "Ba2YSbO6", "space_group": "Fm-3m", "property": "doping limits", "method": {"name": "r²SCAN supercells of the charged native defects, at one k-point, corrected for their size, and set against HSE06's band edges", "program": "VASP 6.6.1, with our DFT code for the band edges and the permittivity, and pydefect 0.10.1 for the correction", "known_error": "Where two crystals' limits differed by 0.75 eV or more, the one with the lower value had reached the higher measured carrier density in 26 of 26 p-type pairs, mostly against three oxides, and 36 of 47 n-type ones, and in wide gaps the limits can be too hopeful by 0.7 eV or more."}, "notes": ["A limit is the Fermi level at which the first of these native defects costs nothing, and says nothing of whether a dopant dissolves or is shallow.", "The remaining notes are on the crystal's structure and ground state.", "The gap in r²SCAN is typically 20 to 30% too narrow, by our tests."], "caution": "Some of these results are doubtful; see the notes after them.", "structure": {"cell": {"a": 8.434}, "sites": [["Ba", "8c", 0.25, 0.25, 0.25], ["Y", "4a", 0, 0, 0], ["Sb", "4b", 0.5, 0.5, 0.5], ["O", "24e", 0.2639, 0, 0]], "relaxed_in": "r²SCAN", "starting_structure": "a calculated one from the Materials Project"}, "values": {"host_band_gap_eV": 5.72, "p_type_limit_above_valence_band_eV": 0.71, "n_type_limit_below_conduction_band_eV": 1.63, "growth_for_these_limits": "the best for each doping"}, "ground_state": {"method": "r²SCAN", "program": "our DFT code", "energy_above_hull_meV_per_atom": 0, "magnetic_order": "none"}, "notes_on_the_results": {"notes": ["The limits are from vacancies of Ba, Y, Sb and O; interstitial Ba, Y, Sb and O; the antisites O on Ba, O on Y, O on Sb, Ba on O, Y on O, Y on Ba, Sb on O, Sb on Ba, Sb on Y, Ba on Y and Y on Sb. Net charges are in brackets, with any spin. With its electrons paired, each is taken at its usual charges, or, if it has none, at growing charges of both signs, up to one that is too great for it, and beyond 4 only as far as its ions' full charges lead. Unpaired electrons are tried where one of those states has a level for them. A listed state needn't be the defect's stable one anywhere in the gap, and at a high charge may include carriers that the host traps beside it. The supercell has 60 atoms, and its images lie 10.3 Å apart. There, at one mean-value k-point, away from Γ, VASP relaxed 115 defect structures with PBEsol, and then, with r²SCAN, each defect's best at each charge that it held. A relaxation stops, often at its first step in the second functional, once it is predicted to gain under 4 meV more in the first or 8 meV in the second, and that gain is counted. One that runs out of steps may have up to 50 meV left. The size correction (after Kumagai and Oba) uses a static permittivity of 22.", "Aligned by the mean electrostatic potential, HSE06's valence-band top lies 0.79 eV below r²SCAN's, and its conduction-band bottom 0.27 eV above r²SCAN's, whose gap is 4.67 eV with the supercell's settings. These values leave out spin–orbit coupling, which hardly changes the ground state's gap. The chemical potentials are bounded by the crystal's competing phases, calculated in our DFT code with r²SCAN at 0 K, and by O₂ at 1000 K and 1 bar, with free energies from CODATA and the NIST-JANAF tables. Any lower form of its own formula is ignored.", "p-type limit: 0.71 eV, counted from the valence-band top into the gap. With the Fermi level there, the O vacancy (2+) costs nothing. This is in the growth that favours p-type doping most, with chemical potentials, counted from the elements at 0 K, of −4.50 eV for Ba, −8.10 eV for Y, −5.83 eV for Sb and −1.10 eV for O, in equilibrium with O₂ gas at 1000 K and 1 bar, solid Ba₄YSbO₈ (structure by analogy) and solid BaY₂O₄ from the Materials Project.", "In that growth, with the Fermi level at the valence-band top, the formation energies, in the order in which the donors would pin it, are −1.42 eV for the O vacancy (2+), −0.58 eV for Sb on Y (2+), 2.87 eV for Y on O (5+), 2.93 eV for Ba on O (4+), 0.78 eV for Y on Ba (+), 4.09 eV for interstitial Sb (5+), 2.56 eV for interstitial Y (3+), 3.86 eV for Y on O (4+, spin 1/2), 5.32 eV for Sb on O (5+), 1.11 eV for the O vacancy (+, spin 1/2), 5.22 eV for interstitial Sb (4+, spin 1/2), 6.41 eV for Sb on O (4+, spin 1/2), 5.43 eV for interstitial Sb (3+), 5.64 eV for Ba on O (3+, spin 1/2), 6.10 eV for Y on O (3+), 4.81 eV for interstitial Ba (2+), 2.63 eV for Sb on Y (+, spin 1/2), 8.67 eV for Sb on O (3+), 6.45 eV for interstitial Y (2+, spin 1/2), 8.13 eV for Ba on O (2+), 8.30 eV for interstitial Sb (2+, spin 1/2), 4.37 eV for Sb on Ba (+), 9.56 eV for Y on O (2+, spin 1/2), 10.81 eV for Sb on O (2+, spin 1/2), 6.28 eV for O on Y (+), 9.31 eV for interstitial Ba (+, spin 1/2), 12.58 eV for Ba on O (+, spin 1/2), 13.17 eV for Sb on O (+) and 13.76 eV for Y on O (+). Around the O vacancy (2+), its nearest Sb (at first 1.99 Å away) moves about 0.1 Å outwards, and its nearest Y (at first 2.23 Å away) moves about 0.1 Å outwards.", "n-type limit: 1.63 eV, counted from the conduction-band bottom into the gap. With the Fermi level there, the Y vacancy (3−) and Y on Sb (2−) cost nothing. This is in the growth that favours n-type doping most, with chemical potentials, counted from the elements at 0 K, of −2.78 eV for Ba, −5.04 eV for Y, 0.00 eV for Sb and −3.16 eV for O, in equilibrium with elemental Sb and solid BaSb₃ from the Materials Project.", "In that growth, with the Fermi level at the conduction-band bottom, the formation energies, in the order in which the acceptors would pin it, are −4.88 eV for the Y vacancy (3−), −3.25 eV for Y on Sb (2−), −2.98 eV for the Ba vacancy (2−), −4.43 eV for the Sb vacancy (5−), −3.47 eV for O on Ba (4−), −3.71 eV for O on Ba (5−, spin 1/2), −1.09 eV for interstitial O (3−, spin 1/2), −0.71 eV for interstitial O (2−), −0.79 eV for O on Ba (3−, spin 1/2), −1.00 eV for the Sb vacancy (4−, spin 1/2), −0.64 eV for O on Y (4−, spin 1/2), −0.33 eV for O on Sb (5−), 0.70 eV for O on Y (3−), 0.49 eV for the Y vacancy (2−, spin 1/2), 0.40 eV for Ba on Y (−), 2.55 eV for O on Sb (4−, spin 1/2), 1.63 eV for O on Ba (2−), 3.27 eV for Sb on O (4−, spin 1/2), 3.25 eV for Sb on O (3−), 1.36 eV for Y on Sb (−, spin 1/2), 3.43 eV for O on Y (2−, spin 1/2), 5.43 eV for O on Sb (3−), 2.08 eV for interstitial O (−, spin 1/2), 8.45 eV for O on Sb (2−, spin 1/2), 9.03 eV for Ba on O (2−), 5.29 eV for Sb on O (−), 5.66 eV for O on Ba (−, spin 1/2), 12.88 eV for Y on O (2−, spin 1/2), 8.03 eV for O on Y (−), 12.35 eV for O on Sb (−, spin 1) and 13.20 eV for Y on O (−). Where a defect costs more at a greater charge, by these energies it never takes that charge with the Fermi level in the gap. For O on Y (5−), O on Sb (7−), Ba on O (4−), Ba on O (3−) and Y on O (3−) there is only a rough estimate from PBEsol, by which each would pin the Fermi level later. Around the Y vacancy (3−), its 6 nearest O (at first 2.23 Å away) move about 0.1 Å outwards.", "HSE06 often falls short in a gap this wide. DD-RSH-CAM, a hybrid whose exact exchange follows the crystal's screening in r²SCAN, puts the band edges 7.2 eV apart, by our DFT code and without spin–orbit coupling. In oxides that is often 0.5 eV or more too wide. With its edges in place of HSE06's, the same defects would give a p-type limit of 1.65 eV and an n-type limit of 2.12 eV. In our tests on four oxides and nitrides, published n-type limits lay within about 0.2 eV of DD-RSH-CAM's, and three p-type ones between the two hybrids'.", "O on Ba (2+), O on Ba (+), O on Y (3+), O on Y (2+), O on Sb (+), Sb on O (7+), Sb on O (6+), Sb on Ba (3+) and Sb on Ba (2+) are left out, since each doesn't hold that charge here, and takes electrons from the valence band or from distant atoms. Ba on O (−) and Sb on O (2−) are left out, since each doesn't hold that charge here, and gives electrons to the conduction band or to distant atoms. Whether a defect holds a charge was tested only in PBEsol or r²SCAN, so a state that is left out might be held with the Fermi level between r²SCAN's band edge and HSE06's. The p-type limit lies beyond r²SCAN's own band edge, so such a state could pin the Fermi level sooner. A hole or an electron in a wide orbital that is made of a band's own states is taken to move with that band's edge from r²SCAN to HSE06. The formation energies above include that change, which is 0.79 eV for the Y vacancy (2−, spin 1/2)."]}, "run_times": {"this_property": ["Our DFT code, HSE06 single point with band energies (10 atoms, 4×4×4 k-mesh, bands at 1 k-point): 16 s on 16 vCPUs (AMD EPYC).", "Our DFT code, r²SCAN single point with band energies (10 atoms, 5×5×5 k-mesh, bands at 4 k-points): 8 s on 4 vCPUs (Intel Xeon).", "Our DFT code, r²SCAN DFPT Γ-point phonons, permittivity and Born charges with their ground state (10 atoms, 4×4×4 k-mesh, further k-points of its own for the field's response): 40 s on 4 vCPUs (AMD EPYC).", "pydefect, finite-size charge corrections, 176 runs: 1 to 3 s each on 4 vCPUs, summing to 6.4 min.", "Our DFT code, r²SCAN DFPT permittivity and Born charges with their ground state (10 atoms, 4×4×4 k-mesh, further k-points of its own for the field's response): 9 s on 4 vCPUs (AMD EPYC 9R45).", "Our DFT code, RPA@r²SCAN dielectric matrix at one q-point with its ground state (10 atoms, 4 k-points, 1,346 empty bands, 150 eV screening cutoff): 13 s on 16 vCPUs (AMD EPYC).", "Our DFT code, DD-RSH-CAM single point (10 atoms, 4×4×4 k-mesh): 26 s on 16 vCPUs (AMD EPYC).", "Our DFT code, DD-RSH-CAM's screened stand-in single point with band energies (10 atoms, 4×4×4 k-mesh, bands at 1 k-point): 24 s on 16 vCPUs (AMD EPYC).", "Its runs, timed or not, include those on the perfect crystal, and any on an element, but not those behind its hull of competing phases."]}}